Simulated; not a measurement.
{"formula": "Ni3Pd3Pt", "space_group": "R-3", "property": "electric field gradients and quadrupole couplings", "method": {"name": "r²SCAN", "program": "our DFT code", "known_error": "These runs use our DFT code's usual PAW data, as the ground state did."}, "notes": ["The gradients are for atoms at rest. Vzz is the tensor's principal value of largest size. A coupling is the size of eQVzz/h, for the isotope's tabulated quadrupole moment Q (Stone, IAEA, INDC(NDS)-0833, 2021).", "Spin–orbit coupling is left out, which can move the gradients at and beside Pt. In our tests it moved some heavy elements' by next to nothing, and Bi's in Bi₂Se₃ by over half.", "We haven't compared a gradient at Pt with measurement, so the known error doesn't cover it.", "The gradients are those of the magnetic state, whose order, uneven filling of the orbitals or slight distortion can give a site a gradient or an asymmetry that the structure's symmetry forbids. Where it makes a site's atoms differ, the largest is given. An NQR line leaves out the hyperfine field of that order, which would split it.", "The remaining notes are on the crystal's structure and ground state.", "r²SCAN can give a metal moments that are too large, or that the real one lacks, and can choose the wrong order."], "caution": "Some of these results are doubtful; see the notes after them.", "values": {"sites": {"Ni": {"Vzz_1e21_V_per_m2": 1.32, "asymmetry": 0.58, "isotope": "61Ni", "quadrupole_coupling_size_MHz": 5.15, "highest_NQR_line_MHz": 2.72}, "Pd": {"Vzz_1e21_V_per_m2": 1.04, "asymmetry": 0.42, "isotope": "105Pd", "quadrupole_coupling_size_MHz": 16.6, "highest_NQR_line_MHz": 4.82}, "Pt": {"Vzz_1e21_V_per_m2": -1.0, "asymmetry": 0.0, "Vzz_axis": "along c"}}}, "structure": {"cell": {"a": 7.033, "c": 13.064}, "sites": [["Ni", "18f", 0.0494, 0.23, 0.4191], ["Pd", "18f", 0.0361, 0.2399, 0.915], ["Pt", "6c", 0, 0, 0.2602]], "relaxed_in": "r²SCAN", "starting_structure": "a calculated one from the Alexandria database"}, "ground_state": {"method": "r²SCAN", "program": "our DFT code", "energy_above_hull_meV_per_atom": 36, "magnetic_order": "ferromagnetic"}, "notes_on_the_results": {"notes": ["At Pt, a coarser mesh of k-points changes the gradient by 9%.", "By Löwdin's projections in our DFT code, Pt's d orbitals hold 9.05 electrons, and dxy + dx²−y² − (dxz + dyz)/2 − dz² is 0.00, with z along the axis of Vzz. These counts move charge from anions to cations, so they compare only between sites with like neighbours, and to about 0.03 electron. A positive imbalance makes Vzz more positive, but uneven p orbitals, which aren't counted, often outweigh it.", "The gradient at Pd and Pt is what is left of large parts that cancel. In our repeats of gradients over 0.3 × 10²¹ V/m² that passed our other checks, our DFT code's and VASP's sizes differed by over a quarter at 3 of 36 sites of Pd.", "The gradient at Ni is less sure than the known error says. In our repeats of gradients over 0.3 × 10²¹ V/m² that passed our other checks, our DFT code's and VASP's sizes differed by over a quarter at 17 of 48 sites of Ni, against 4% of the sites of most other elements.", "At Ni and Pd, a coarser mesh of k-points may change the gradient by up to a quarter, or by 0.04 × 10²¹ V/m² where it is small."]}, "run_times": {"this_property": ["Our DFT code, r²SCAN single point with electric field gradients (14 atoms, 11×11×11 k-mesh, spin-polarised): 3.5 min on 16 vCPUs (Intel Xeon).", "Our DFT code, r²SCAN single point with electric field gradients on a coarser k-mesh as a check (14 atoms, 576 k-points, spin-polarised): 71 s on 16 vCPUs (Intel Xeon).", "Our DFT code, r²SCAN single point (14 atoms, 576 k-points, spin-polarised): 4.4 min on 16 vCPUs (Intel Xeon).", "Together these used 2.4 vCPU-hours."]}}